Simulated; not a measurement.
{"formula": "Li7VN4", "space_group": "P4_2/nmc", "property": "elastic stiffness", "method": {"name": "r²SCAN, from the stresses under strains of about 1% with the atoms relaxed, at 0 K", "program": "dft", "known_error": "In our tests of r²SCAN on semiconductors and insulators without moments, the bulk modulus was typically 6% from the measured one (167 crystals), and the shear modulus 4%, mostly too high (57)."}, "notes": ["The constants are the independent ones, in Voigt's notation, with x along a and y in the plane of a and b.", "The first three moduli are a polycrystal's, as Hill's means of Reuss's and Voigt's bounds, and they give the sound speeds and the Debye temperature. The hydrostatic bulk modulus is a single crystal's, in the limit of zero pressure. The minimum conductivity is Cahill's estimate of what vibrations alone would carry in the same solid fully disordered, at high temperature, and isn't the crystal's.", "An elastically stable crystal can still have unstable vibrations.", "The remaining notes are on the crystal's structure and ground state.", "A real form can lie above another if it is made at high pressure or temperature. DFT can also misrank two forms, as r²SCAN puts rutile above anatase, and hcp Co above bcc.", "The gap in r²SCAN is typically 20 to 30% too narrow, by our tests."], "caution": "The crystal's structure or ground state is in some doubt; see the notes after the results.", "structure": {"origin_choice": 2, "cell": {"a": 6.708, "c": 4.841}, "sites": [["Li", "2a", 0.75, 0.25, 0.75], ["Li", "4d", 0.25, 0.25, 0.1696], ["Li", "8f", 0.0136, 0.9864, 0.25], ["V", "2b", 0.75, 0.25, 0.25], ["N", "8g", 0.25, 0.5251, 0.9623]], "relaxed_in": "r²SCAN", "starting_structure": "a measured one from the Crystallography Open Database"}, "values": {"bulk_modulus_GPa": 83.2, "shear_modulus_GPa": 68.6, "young_modulus_GPa": 161, "poisson_ratio": 0.18, "elastically_stable": true, "elastic_constants_GPa": {"C11": 173, "C12": 77.7, "C13": 4.5, "C33": 230, "C44": 48.0, "C66": 115}, "density_g_per_cm3": 2.37, "hydrostatic_bulk_modulus_GPa": 83.2, "bulk_modulus_bounds_GPa": [83.2, 83.2], "shear_modulus_bounds_GPa": [62.5, 74.7], "universal_anisotropy_index": 0.98, "bulk_over_shear_modulus": 1.21, "young_moduli_along_x_y_z_GPa": [138, 138, 229], "linear_compressibilities_along_x_y_z_per_TPa": [3.91, 3.91, 4.2], "longitudinal_sound_speed_km_per_s": 8.58, "transverse_sound_speed_km_per_s": 5.38, "mean_sound_speed_km_per_s": 5.92, "debye_temperature_K": 845, "minimum_lattice_thermal_conductivity_W_per_m_K": 2.5}, "measured": ["Measured on Li7VN4 (fluorite superstructure, P-43n): density 2.33 g/cm³ (X-ray diffraction)."], "ground_state": {"method": "r²SCAN", "program": "dft", "energy_above_hull_meV_per_atom": 8, "magnetic_order": "none"}, "notes_on_the_results": {"notes": ["The remaining notes are on the crystal's structure and ground state.", "The crystal lies 8 meV per atom above another structure of this formula, in space group Pa-3."]}, "run_times": {"this_property": ["r²SCAN relaxation in a fixed cell for the elastic constants, 5 runs (24 atoms, 90 k-points): from 9 s (2 steps) to 14 s (5 steps) on 16 vCPUs (AMD EPYC), summing to 60 s."]}}